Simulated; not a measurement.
{"formula": "CuHgSI", "space_group": "Pna2_1", "property": "spontaneous polarisation and its reversal", "method": {"name": "r²SCAN+rVV10, by the Berry phase along a path from a relaxed non-polar structure, at 0 K", "program": "The DFT code, with our own scripts for that structure, the path, the branch and the barrier", "known_error": "In our tests on 22 ferroelectric phases, the polarisation at 0 K was typically 28% from the one measured at finite temperature and usually too high, by half or more in all five with barriers under 5 meV per atom. At worst it was 6.6 times the measured one in SrBi₂Ta₂O₉ and 3.5 times in Sn₂P₂S₆, or 1.9 and 2.3 times other published values, which we took up only after seeing those misses. No measurement tests the barrier or the field."}, "notes": ["The polarisation is the change from the reference, a non-polar structure halfway to the reversed crystal, on the one branch that the Berry phase follows over 7 points of a path from there to the crystal, which are interpolated and not relaxed. It is the charge that this route carries, and one that moves other atoms, or turns whole molecules, can give another size or the opposite sign.", "The reference was relaxed with its symmetry held, and is given with its own axes, origin and order of sites.", "The shifts of the crystal's sites run from the reference to the crystal, and are measured from the mean of the I atoms.", "The reference is the top of the path. Another route could be easier.", "Of six far references that were found, DFT was given only the two that a learned potential, PET-OMat, chose after relaxing each itself. No value here is the potential's.", "References were sought only in the crystal's primitive cell. An antipolar order that needs a larger cell wasn't tried, and could lie far lower, even below the crystal.", "Spin–orbit coupling, which the path leaves out, may narrow the gap along it, and if it closes the gap the polarisation doesn't hold.", "The tests that give the known error had no compound of Hg.", "The remaining notes are on the crystal's structure and ground state.", "r²SCAN binds monovalent Cu in halides too weakly against divalent Cu and the metal, by 0.3 to 0.5 eV for each Cu atom in our tests against measurement. So it makes the real CuCl, CuBr and CuI unstable, and halides with less Cu too stable.", "r²SCAN+rVV10 puts Cu's and Ag's filled d levels too high, so such a compound's gap is typically 0.6 to 1.1 eV too narrow, and can close."], "caution": "Some of these results are doubtful; see the notes after them.", "structure": {"cell": {"a": 7.086, "b": 8.372, "c": 6.96}, "sites": [["Cu", "4a", 0.0757, 0.1402, 0], ["Hg", "4a", 0.0266, 0.5386, 0.1155], ["S", "4a", 0.1187, 0.6598, 0.4136], ["I", "4a", 0.086, 0.1259, 0.3849]], "relaxed_in": "r²SCAN+rVV10", "starting_structure": "a measured one from the Crystallography Open Database"}, "values": {"spontaneous_polarisation_μC_per_cm2": 5.5, "switching_barrier_upper_bound_meV_per_atom": 19.2, "polar_well_depth_upper_bound_meV_per_atom": 19.2, "ideal_switching_field_upper_bound_MV_per_cm": null, "its_components_along_the_axes_μC_per_cm2": {"c": 5.5}, "quanta_between_branches_μC_per_cm2": {"c": 27.0}, "shifts_along_the_polarisation_Å": {"Cu": 0.8, "Hg": -0.13, "S": 0.2, "I": 0.0}, "reference_band_gap_eV": 1.16, "reference_energy_above_the_crystal_meV_per_atom": 19.2, "reference_structure": {"space_group": "Pnma", "cell": {"a": 7.088, "b": 7.195, "c": 8.3}, "sites": [["Cu", "4c", 0.0626, 0.25, 0.3701], ["Hg", "4a", 0, 0, 0], ["S", "4c", 0.3736, 0.25, 0.344], ["I", "4c", 0.3846, 0.25, 0.8657]]}}, "ground_state": {"method": "r²SCAN+rVV10", "program": "dft", "energy_above_hull_meV_per_atom": 19, "magnetic_order": "none"}, "notes_on_the_results": {"notes": ["No switching field is given, since the polarisation, as interpolated over 4 even steps, grows only slowly along part of the path, or falls there.", "The path has a gap at every point that was calculated.", "The search went on to far references, which take a large shear, or a shift of over 1.2 Å for some atom or 0.56 Å as a root mean square. Their paths' values are printed only for comparison, since a real crystal may well not switch by so long a route.", "A far one, in space group Imma, lies 179 meV per atom above the crystal. Its unrelaxed path's barrier is 179 meV per atom, and it carries 5.5 μC/cm².", "A far one, in space group C222_1, lies 47.3 meV per atom above the crystal. Its unrelaxed path's barrier is 451 meV per atom, and it carries 8.0 μC/cm²."]}, "run_times": {"this_property": ["r²SCAN+rVV10 relaxation, 6 runs (16 atoms): from 13 s (48 k-points, 2 steps) to 2.1 min (48 k-points, 19 steps) on 16 vCPUs (Intel Xeon), summing to 3.8 min.", "r²SCAN+rVV10 single point (16 atoms, 96 k-points): 16 s on 16 vCPUs (Intel Xeon).", "r²SCAN+rVV10 single point, 2 runs: 19 s (8 atoms, 192 k-points) and 72 s (16 atoms, 90 k-points) on 4 vCPUs (Intel Xeon).", "r²SCAN+rVV10 single point with band energies, 3 runs: from 8 s (8 atoms, 128 k-points, bands at 102 k-points) to 51 s (16 atoms, 75 k-points, bands at 70 k-points) on 16 vCPUs, summing to 77 s.", "r²SCAN+rVV10 single point with band energies, 4 runs: from 16 s (8 atoms, 128 k-points, bands at 22 k-points) to 55 s (16 atoms, 75 k-points, bands at 4 k-points) on 4 vCPUs (Intel Xeon), summing to 1.9 min.", "r²SCAN+rVV10 single point with Berry-phase polarisation, 19 runs (16 atoms): from 42 s (4×4×4 k-mesh) to 90 s (80 k-points) on 4 vCPUs (Intel Xeon), summing to 22 min.", "r²SCAN+rVV10 single point with Berry-phase polarisation, 8 runs (16 atoms, 4×4×4 k-mesh): 13 to 29 s each on 16 vCPUs (Intel Xeon), summing to 2.9 min.", "The learned potential PET-OMat, screening of polarisation-switching paths (16 atoms, 6 paths): 32 s on 4 vCPUs (AMD EPYC).", "Together these used 3.9 vCPU-hours."]}}